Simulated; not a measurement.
{"formula": "CrFeAs2", "space_group": "Pnnm", "property": "a calculation that gave no result", "of": {"calculation": "small strains"}, "method": {"name": "small strains, for the crystal as relaxed in r²SCAN", "program": "The DFT code for the ground state"}, "notes": ["The remaining notes are on the crystal's structure and ground state.", "The crystal's relaxation began in space group Pmn2_1 with 8 atoms in the primitive cell, and ended within 0.03 Å of the higher symmetry of space group Pnnm.", "r²SCAN puts the magnetic metals Cr, Fe and Co too low in energy beside many of their compounds, so one that has been made can seem unstable, most of all where that element is among its competing phases.", "r²SCAN can give a metal moments that are too large, or that the real one lacks, and can choose the wrong order."], "caution": "The crystal's structure or ground state is in some doubt; see the notes after the results.", "structure": {"cell": {"a": 5.525, "b": 6.292, "c": 3.696}, "sites": [["Cr", "2a", 0, 0, 0], ["Fe", "2d", 0, 0.5, 0.5], ["As", "4g", 0.2438, 0.3379, 0]], "relaxed_in": "r²SCAN", "starting_structure": "a calculated one from the Materials Project"}, "ground_state": {"method": "r²SCAN", "program": "dft", "energy_above_hull_meV_per_atom": 45, "magnetic_order": "ferromagnetic", "kind_of_order_is_decided_in_this_method": false}, "notes_on_the_results": {"notes": ["A strained cell's electrons did not reach self-consistency.", "The remaining notes are on the crystal's structure and ground state.", "The magnetic order is undecided, since the lowest states are too close to rank with confidence."]}, "run_times": {"this_calculation": ["r²SCAN relaxation in a fixed cell for the elastic constants, 6 runs (8 atoms, 2,376 k-points, spin-polarised): from 62 s (2 steps) to 3.6 min (3 steps) on 16 vCPUs, summing to 11 min.", "r²SCAN relaxation in a fixed cell for the elastic constants, 2 runs (8 atoms, 2,376 k-points, spin-polarised, 4 steps): 14 to 18 min each on 16 vCPUs (AMD EPYC).", "r²SCAN relaxation in a fixed cell for the elastic constants, with its SCF unconverged, 4 runs (8 atoms, 2,376 k-points, spin-polarised): 10 to 28 min each on 16 vCPUs (AMD EPYC), summing to 77 min.", "Together these used 32 vCPU-hours."]}}